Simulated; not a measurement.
{"formula": "Sr3Ti2O7", "space_group": "I4/mmm", "property": "Bader charges", "method": {"name": "r²SCAN, with Bader's analysis of the density", "program": "our DFT code", "known_error": "In our tests on over 100 crystals, our DFT code's and VASP's mean charges of an element differed by 0.01 e in the median, and by about 0.3 e at most, in perchlorates, where our DFT code's match a calculation with all the electrons."}, "notes": ["Sites are numbered by element in the order of the structure's list, and are given only where an element's atoms differ by 0.05 e or more.", "A Bader charge is not an oxidation state: in a salt it's usually smaller, and in an alloy it also counts how the atoms share the space.", "Our own script averages the atoms' charges, and gives any maximum of the density on a bond between two like atoms of a non-metal or metalloid to those atoms.", "The remaining notes are on the crystal's structure and ground state.", "The gap in r²SCAN is typically 20 to 30% too narrow, by our tests."], "values": {"mean_charges_e": {"Sr": 1.61, "Ti": 2.33, "O": -1.35}, "charges_of_unlike_sites_e": {"O1": -1.34, "O2": -1.4, "O3": -1.33}, "mean_basin_volumes_Å3": {"Sr": 16.1, "Ti": 6.7, "O": 13.3}}, "structure": {"cell": {"a": 3.903, "c": 20.343}, "sites": [["Sr", "2a", 0, 0, 0], ["Sr", "4e", 0, 0, 0.1843], ["Ti", "4e", 0, 0, 0.4024], ["O", "2b", 0, 0, 0.5], ["O", "4e", 0, 0, 0.3065], ["O", "8g", 0, 0.5, 0.0961]], "relaxed_in": "r²SCAN", "starting_structure": "a measured one from the Crystallography Open Database"}, "ground_state": {"method": "r²SCAN", "program": "our DFT code", "energy_above_hull_meV_per_atom": 0, "magnetic_order": "none"}, "run_times": {"this_property": ["Our DFT code, r²SCAN single point with Bader charges (12 atoms, 256 k-points): 8 s on 4 vCPUs (AMD EPYC)."]}}